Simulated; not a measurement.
{"formula": "Ca3Cu4Si4", "space_group": "Immm", "property": "plasma frequency and Fermi velocity", "method": {"name": "r²SCAN", "program": "The DFT code and BoltzTraP2 26.3.1", "known_error": "In our tests on 28 metals, its plasma frequencies missed the measured ones by 13% in the median and were mostly too high, most of all in the magnets Fe and FeSn, at 1.7 and 2.6 times the measured."}, "notes": ["BoltzTraP2 interpolated the bands from 1272 irreducible k-points. The sums over the Fermi surface are at 300 K, without spin–orbit coupling. The plasma frequency is Drude's, unscreened. All electrons are taken to have one mean free path λ, which isn't calculated. Correlations that make electrons heavier are left out."], "caution": "The crystal's structure or ground state is in some doubt; see the notes after the results.", "structure": {"cell": {"a": 4.199, "b": 6.619, "c": 13.623}, "sites": [["Ca", "2a", 0, 0, 0], ["Ca", "4j", 0.5, 0, 0.3711], ["Cu", "8l", 0, 0.3116, 0.3297], ["Si", "4h", 0, 0.1787, 0.5], ["Si", "4i", 0, 0, 0.2203]], "relaxed_in": "r²SCAN", "starting_structure": "a calculated one from the Alexandria database"}, "values": {"plasma_frequency_eV": 3.88, "rms_fermi_velocity_1e5_m_per_s": 4.72, "resistivity_times_mean_free_path_1e-16_ohm_m2": 16.5, "lowest_plasma_frequency_eV": 3.56, "highest_plasma_frequency_eV": 4.37, "resistivity_times_mean_free_path_along_best_axis_1e-16_ohm_m2": 13.4, "resistivity_times_mean_free_path_along_worst_axis_1e-16_ohm_m2": 19.0}, "ground_state": {"method": "r²SCAN", "program": "dft", "energy_above_hull_meV_per_atom": 74, "magnetic_order": "none"}, "notes_on_the_results": {"notes": ["The plasma frequency is 4.37 eV along a, 3.68 along c and 3.56 along b, with a root mean square of 3.88. On their own k-mesh, these sums have 0.45 states per eV and atom at the Fermi level.", "The resistivity times λ is 13.4 × 10⁻¹⁶ Ω m² along a, 18.2 along b and 19.0 along c, with a harmonic mean of 16.5.", "The remaining notes are on the crystal's structure and ground state.", "Another structure of this formula, one from Alexandria in space group Immm too but with its atoms arranged differently, lies 69 meV per atom below the crystal."]}, "run_times": {"this_property": ["r²SCAN single point with band energies, 7 runs (11 atoms, 240 k-points): from 13 s (bands at 188 k-points) to 66 s (bands at 1,272 k-points) on 16 vCPUs (Intel Xeon), summing to 3.6 min.", "BoltzTraP2, band interpolation and Boltzmann transport, 4 runs (11 atoms, 5 bands): from 4 s (77 irreducible k-points) to 8 s (1,272 irreducible k-points) on 4 vCPUs (AMD EPYC), summing to 21 s.", "Together these used 59 vCPU-minutes."]}}